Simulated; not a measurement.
{"film": "amorphous SiO₂ with one OH group to six Si", "gas": "Cl₂", "method": "Plane-wave PAW DFT in VASP 6.6.1, at Γ, in fixed periodic cells with one neutral molecule or atom of the gas. The learned potential PET-MAD-S 1.6, with D3, proposed the sites and paths, and chose the optimiser's steps. Any structure here was then relaxed on r²SCAN+rVV10's own forces, with a cutoff of 400 eV and VASP's standard PAW datasets for most non-metals. Those settings also gave the vibrations, and leave multiple bonds such as N₂'s about 1% too long. Energies are single points at those structures, with more accurate datasets and a cutoff of 600 eV, in r²SCAN+rVV10, rev-vdW-DF2, PBE0-D3(BJ) and r²SCAN. The last lacks long-range dispersion, and any of them may prefer another site or path than the first's. Spin is assumed to be absent. Energies have no zero-point or thermal term, unless they say so.", "cells": "The film is modelled by 5 periodic cells, with no surface, which were chosen from 12 for a low energy and a wide gap. Each was built from chosen groups, with no dangling bond, by Wooten, Winer and Weaire's bond switching on our own rough springs, at a chosen 2.15 g/cm³, so its chemistry is assumed, and a deposited film has more defects. The learned potential PET-MAD-S 1.6 then relaxed each, with or without a brief anneal, and kept whichever of 60 or more local disturbances lowered it, and r²SCAN+rVV10 relaxed it to zero stress. This case tried 5 of them, with their atoms relaxed again in VASP.", "check_against_measurements": "This case has no verdict of its own. r²SCAN+rVV10's medians, with zero-point energy, were compared with measurements by marks that were set beforehand. Plain, melt-quenched amorphous SiO₂ passes, against silica glass. For He, Ne, H₂, O₂, Ar and N₂ the barriers to diffusion are off by 0.11 eV (14%) on average, and the permeabilities, at 200 to 1,000 °C, by a factor of 5. With Kr too, the permeabilities' activation energies are off by 0.16 eV (19%). Ar's barriers are too high, and O₂'s and N₂'s too low. SiO₂ of ordinary density that was built by bond switching is too open: its permeabilities are about 30 times too high, and their activation energies just miss their mark of 25%. A looser set of four barriers to diffusion, whose real films may differ from these cells, is off by 44%, and misses its mark of 35%. He's in amorphous ZrSiO₄ is within 1%, and water's is too low by under 10% in SiO₂ and by about a quarter in porous SiCOH, but H₂'s in hydrogenated carbon is six times too high. Against membranes that probably have pores or defects, with no mark, the activation energies of He and H₂ in SiC:H are six to eight times too high, and in the most methylated SiCOH, He's is about 20% too high and CO₂'s a third of the measured one. So a deposited film may pass a gas far more easily than these cells do.", "known_errors": "These are of the barrier to permeation in r²SCAN+rVV10, with percentages of the values' mean size. A case's cells scatter by 0.42 eV (37%) on average, as a standard deviation, so a median of five is itself rough. In cells of 22 films, nearly all of light elements, eight k-points or single points in a second code (our DFT code) each moved it by under 0.01 eV (under 1%) on average. Relaxing at the final settings moved it by 0.02 eV (1%), mostly through one cell that fell by a fifth. In the learned potential, eight copies of the cell with one molecule lowered it by 0.04 eV (3%) on average, and by up to 0.12 eV, in the 20 that converged. A harder search from another seed gave the same value, to 0.03 eV, in 24 of 28 cells, a lower one in two, a higher one in one, and no path in one. ", "film_alone": {"atoms_in_a_cell": {"Si": 36, "O": 75, "H": 6}, "density_g_per_cm3": 2.19, "median_gap_at_Γ_eV": {"r²SCAN+rVV10": 6.13, "rev-vdW-DF2": 5.36, "PBE0-D3(BJ)": 8.2, "r²SCAN": 6.26}}, "definitions": "A cell's path is the lowest that was found on which the gas can go on without end, in any one direction, through the periodic film. A window is a narrow place between two voids, and a top is a maximum of the energy along a path. The barrier to permeation is the highest top's energy minus the free gas's, and is negative where the whole path lies below that. The barrier to diffusion is that top's energy minus the cell's lowest site's, for a gas that has come to equilibrium among the sites. The gas has to stay whole, with no new covalent bond, though it may bind to a metal's ion, and H₂O, NH₃, HF and H₂ to any cation. Nothing here includes pinholes, cracks, grain boundaries, pores wider than a cell or transport after a reaction, any of which can carry far more in a real film. The potential searched the windows, dropping any hop in which the gas reacts, and it alone shows that a path joins up. DFT converged those of its tops that could be the highest, and their rivals, and then relaxed to both sides of the highest. A ring is a loop of the film's bonds at that top. The gas is followed in straight lines from the top to the minima on both sides, and may cross the smallest ring well before or after the top, which counts only if that ring is still whole. A larger ring is also named if one was found around the gas at the top. A top's lowest vibration is taken for the one along the path, and is left out. The gas's vibrations are harmonic, with the film held. One whose force constant is negative or under 0.05 eV/Å² is listed as soft, and is raised to that wherever it's used. The film's strain energy is that of its atoms as they stand, with the gas taken away, minus the relaxed film's. Two of the film's atoms count as bonded up to 0.33 Å beyond their covalent radii's sum, but not a metal to a metal, Si or Ge, nor two cations that only share an edge. A bond is listed as broken or made only if their distance also changes by more than 0.5 Å.", "cells_with_a_value": 5, "doubts": ["Some of these results are doubtful; see the notes after them."], "median_barrier_to_permeation_eV": {"r²SCAN+rVV10": 1.19, "rev-vdW-DF2": 1.35, "PBE0-D3(BJ)": 1.36, "r²SCAN": 1.68}, "methods_with_dispersion_agree_on_that": {"on_the_sign": true, "spread_eV": 0.17, "as_a_percent_of_r²SCAN+rVV10's": 14}, "median_barrier_to_diffusion_eV": {"r²SCAN+rVV10": 1.79, "rev-vdW-DF2": 1.9, "PBE0-D3(BJ)": 1.94, "r²SCAN": 1.89}, "r²SCAN+rVV10's_medians_with_the_gas's_zero-point_energy_eV": {"permeation": 1.22, "diffusion": 1.81}, "rough_permeability": {"about": "By transition-state theory at each cell's highest top alone: (kT/h) × (q_top/q_gas) × exp(−E/kT) × L²/(3V) ÷ RT. E is the barrier to permeation with no zero-point energy, L the path's repeat and V the cell's volume. q_top is the partition function of the gas's vibrations there, less the lowest, and q_gas the free ideal gas's in a unit volume, both from the bottoms of their wells. Every method takes r²SCAN+rVV10's vibrations. For a dilute gas, the flux through a film is this times the difference in pressure, divided by the thickness. It leaves out other paths and tops, tunnelling, the film's own motion and any change in the film on heating. It's therefore uncertain by a power of ten at best, and by many where the barrier is high, the film is cold or the cells differ. At 25 °C the median cell's lowest site would be half full at about 1e3 Pa, above which the gas isn't dilute and this may not hold.", "median_log10_of_mol_per_m_s_Pa": {"25 °C": {"r²SCAN+rVV10": -36.4, "rev-vdW-DF2": -39.2, "PBE0-D3(BJ)": -39.4, "r²SCAN": -44.8}, "200 °C": {"r²SCAN+rVV10": -28.7, "rev-vdW-DF2": -30.4, "PBE0-D3(BJ)": -30.6, "r²SCAN": -34.0}, "400 °C": {"r²SCAN+rVV10": -24.7, "rev-vdW-DF2": -25.9, "PBE0-D3(BJ)": -26.0, "r²SCAN": -28.4}}, "r²SCAN+rVV10's_in_each_cell": {"25 °C": [-54.3, -27.9, -50.4, -36.4, -31.7], "200 °C": [-40.3, -23.5, -37.9, -28.7, -25.8], "400 °C": [-33.2, -21.3, -31.4, -24.7, -22.8]}}, "by_cell": {"cell 1": {"search": "The potential tried 72 windows and relaxed 108 hops among 72 sites, in 67,427 force calls. The path repeats after 12.0 Å. DFT was run at 2 of its 8 tops, and at 4 of rival paths.", "highest_top": {"energy_above_the_free_gas_eV": {"r²SCAN+rVV10": 2.18, "rev-vdW-DF2": 2.21, "PBE0-D3(BJ)": 2.29, "r²SCAN": 2.67}, "r²SCAN+rVV10": {"it_is": "a converged saddle", "zero-point_energy_above_the_free_gas's_eV": 0.05, "gas's_wavenumbers_per_cm": [150, 180, 210, 230, 530], "gas's_bonds_Å": [1.981], "nearest_contacts_Å": "Cl···H 2.17, Cl···H 2.54, Cl···O 2.81, Cl···O 2.81, Cl···O 2.87, Cl···O 2.89", "gas's_Bader_charge": 0.02, "from_its_centre_to_the_untouched_film's_nearest_atom_Å": 0.69, "film's_largest_move_Å": "H 1.86", "film's_strain_energy_eV": 1.72, "film's_bonds_changed": "none", "gas's_atoms_from_its_centre_Å": "Cl 0.11 -0.82 0.55; Cl -0.11 0.82 -0.55", "film's_atoms_within_4_Å_of_that_centre": "H -2.14 0.14 -0.94; O -2.42 -0.77 -0.79; O 2.67 -0.43 -0.70; O 0.76 -1.22 -2.48; H 1.47 2.47 0.55; O -0.74 0.82 2.78; Si 2.91 0.70 0.45; O 2.27 2.16 0.10; O 2.45 0.34 1.98; O -2.69 1.61 0.58; Si 2.34 -0.85 -2.24; Si -3.09 -1.22 0.61; O -0.75 -3.07 -1.27; O -2.53 -0.91 2.09; Si -0.44 -2.29 -2.67; H -2.49 2.56 0.67; O -0.05 3.16 1.82; Si -2.16 0.20 3.19; Si -0.17 2.27 3.17; Si -1.51 -3.63 0.04; O -0.41 -3.72 1.25"}}, "barrier_to_diffusion_eV": {"r²SCAN+rVV10": 2.75, "rev-vdW-DF2": 2.7, "PBE0-D3(BJ)": 2.79, "r²SCAN": 2.83}, "the_step_across_that_top_in_r²SCAN+rVV10": {"gas's_move_Å": 2.3, "film's_largest_move_Å": 0.5, "smallest_ring_found_that_the_gas_passes_through": "Si₈O₈", "top_above_the_minima_on_its_two_sides,_at_the_relaxations'_settings_eV": [0.6, 0.24]}}, "cell 2": {"search": "The potential tried 72 windows and relaxed 59 hops among 66 sites, in 39,664 force calls. The path repeats after 11.9 Å. DFT was run at 3 of its 11 tops, and at 3 of rival paths.", "highest_top": {"energy_above_the_free_gas_eV": {"r²SCAN+rVV10": 0.64, "rev-vdW-DF2": 0.82, "PBE0-D3(BJ)": 0.69, "r²SCAN": 1.09}, "r²SCAN+rVV10": {"it_is": "a converged saddle", "zero-point_energy_above_the_free_gas's_eV": 0.04, "gas's_wavenumbers_per_cm": [110, 130, 170, 190, 550], "gas's_bonds_Å": [1.976], "nearest_contacts_Å": "Cl···H 2.75, Cl···O 2.75, Cl···O 2.81, Cl···O 2.92, Cl···O 2.97, Cl···O 3.08", "gas's_Bader_charge": 0.01, "from_its_centre_to_the_untouched_film's_nearest_atom_Å": 2.2, "film's_largest_move_Å": "H 0.99", "film's_strain_energy_eV": 0.59, "film's_bonds_changed": "none", "gas's_atoms_from_its_centre_Å": "Cl -0.30 -0.68 -0.65; Cl 0.30 0.68 0.65", "film's_atoms_within_4_Å_of_that_centre": "O 2.21 0.13 -1.44; O -2.67 1.00 -0.39; O 0.50 2.17 -2.05; H -1.37 2.79 0.11; O 2.94 -0.87 0.94; Si 1.99 1.54 -2.17; O -2.17 1.40 2.14; Si -3.11 0.58 1.12; O -1.38 -3.03 0.43; O -2.95 -1.02 1.31; Si 3.26 -0.78 -0.64; O -0.95 -1.85 2.79; Si -2.06 -2.30 1.73; O -0.17 0.52 3.70; Si 2.46 -1.98 2.00; O 1.61 -1.28 3.16; O 1.62 -3.16 1.29; O -1.28 3.52 -0.52; Si 0.12 -1.07 3.73; Si 0.03 3.61 -1.46"}}, "barrier_to_diffusion_eV": {"r²SCAN+rVV10": 1.27, "rev-vdW-DF2": 1.39, "PBE0-D3(BJ)": 1.23, "r²SCAN": 1.29}, "the_step_across_that_top_in_r²SCAN+rVV10": {"gas's_move_Å": 2.5, "film's_largest_move_Å": 1.1, "smallest_ring_found_that_the_gas_passes_through": "Si₁₂O₁₂", "top_above_the_minima_on_its_two_sides,_at_the_relaxations'_settings_eV": [0.62, 0.5]}}, "cell 3": {"search": "The potential tried 72 windows and relaxed 62 hops among 78 sites, in 48,114 force calls. The path repeats after 12.2 Å. DFT was run at 5 of its 12 tops, and at 3 of rival paths.", "highest_top": {"energy_above_the_free_gas_eV": {"r²SCAN+rVV10": 1.96, "rev-vdW-DF2": 2.16, "PBE0-D3(BJ)": 2.06, "r²SCAN": 2.46}, "r²SCAN+rVV10": {"it_is": "a converged saddle", "zero-point_energy_above_the_free_gas's_eV": 0.04, "gas's_wavenumbers_per_cm": [150, 160, 190, 220, 560], "gas's_bonds_Å": [1.965], "nearest_contacts_Å": "Cl···O 2.68, Cl···H 2.70, Cl···O 2.76, Cl···O 2.77, Cl···O 2.82, Cl···O 2.83", "gas's_Bader_charge": 0.01, "from_its_centre_to_the_untouched_film's_nearest_atom_Å": 2.07, "film's_largest_move_Å": "H 1.47", "film's_strain_energy_eV": 1.39, "film's_bonds_changed": "none", "gas's_atoms_from_its_centre_Å": "Cl -0.40 0.65 -0.62; Cl 0.40 -0.65 0.62", "film's_atoms_within_4_Å_of_that_centre": "O 2.46 0.82 -0.47; O -1.98 -1.69 -0.83; Si 2.27 0.15 -1.96; O -0.45 1.44 2.66; H 0.36 -0.08 -3.12; O 2.22 -1.45 -1.72; O -2.11 2.20 0.90; O -1.07 -1.17 2.81; O 1.11 0.52 -3.01; Si -0.80 2.71 1.72; O 0.17 -3.17 -1.03; O 0.50 3.20 0.91; Si -1.34 -3.14 -0.47; Si 1.73 -2.94 -1.27; Si -1.18 0.27 3.49; O 3.23 -0.42 1.81; Si 3.68 0.45 0.53; O -1.46 -3.28 1.14; O -3.20 0.16 -2.26; Si -3.29 -1.35 -1.70; O -0.80 3.35 -2.01"}}, "barrier_to_diffusion_eV": {"r²SCAN+rVV10": 2.32, "rev-vdW-DF2": 2.4, "PBE0-D3(BJ)": 2.33, "r²SCAN": 2.35}, "the_step_across_that_top_in_r²SCAN+rVV10": {"gas's_move_Å": 2.1, "film's_largest_move_Å": 0.9, "smallest_ring_found_that_the_gas_passes_through": "Si₁₁O₁₁", "top_above_the_minima_on_its_two_sides,_at_the_relaxations'_settings_eV": [0.37, 0.29]}}, "cell 4": {"search": "The potential tried 73 windows and relaxed 44 hops among 47 sites, in 39,737 force calls. The path repeats after 20.6 Å. DFT was run at 1 of its 13 tops, and at 3 of rival paths.", "highest_top": {"energy_above_the_free_gas_eV": {"r²SCAN+rVV10": 1.19, "rev-vdW-DF2": 1.35, "PBE0-D3(BJ)": 1.36, "r²SCAN": 1.68}, "r²SCAN+rVV10": {"it_is": "a converged saddle", "zero-point_energy_above_the_free_gas's_eV": 0.04, "gas's_wavenumbers_per_cm": [90, 110, 170, 210, 560], "gas's_bonds_Å": [1.971], "nearest_contacts_Å": "Cl···H 2.58, Cl···O 2.76, Cl···O 2.82, Cl···O 2.88, Cl···O 2.91, Cl···O 3.06", "gas's_Bader_charge": 0.02, "from_its_centre_to_the_untouched_film's_nearest_atom_Å": 1.65, "film's_largest_move_Å": "H 2.94", "film's_strain_energy_eV": 1.05, "part_of_that_which_stays_once_the_film_is_relaxed_without_the_gas_eV": 0.35, "film's_bonds_changed": "none", "gas's_atoms_from_its_centre_Å": "Cl -0.61 0.47 0.61; Cl 0.61 -0.47 -0.61", "film's_atoms_within_4_Å_of_that_centre": "O 1.69 0.32 2.12; O -1.17 1.84 -1.86; H 2.06 1.52 -1.42; O 1.08 -2.30 1.83; O -1.51 -2.61 0.98; O 1.50 2.23 -1.74; Si 1.22 -1.06 2.84; Si 0.21 1.95 -2.68; Si -2.57 1.06 -1.85; Si 0.00 -3.22 1.04; O -3.20 1.06 -0.35; O -2.34 -0.43 -2.42; O 0.53 -3.37 -0.47; O -0.27 -0.88 3.44; O 0.47 0.62 -3.55; Si 2.03 1.75 2.81; Si -3.00 -2.63 0.31"}}, "barrier_to_diffusion_eV": {"r²SCAN+rVV10": 1.79, "rev-vdW-DF2": 1.9, "PBE0-D3(BJ)": 1.94, "r²SCAN": 1.89}, "the_step_across_that_top_in_r²SCAN+rVV10": {"gas's_move_Å": 8.0, "film's_largest_move_Å": 0.3, "smallest_ring_found_that_the_gas_passes_through": "Si₈O₈", "larger_ring_found_around_the_gas_at_the_top": "Si₁₀O₁₀", "top_above_the_minima_on_its_two_sides,_at_the_relaxations'_settings_eV": [1.37, 1.52]}}, "cell 5": {"search": "The potential tried 72 windows and relaxed 42 hops among 47 sites, in 38,162 force calls. The path repeats after 12.0 Å. DFT was run at 3 of its 10 tops, and at 4 of rival paths.", "highest_top": {"energy_above_the_free_gas_eV": {"r²SCAN+rVV10": 0.88, "rev-vdW-DF2": 0.92, "PBE0-D3(BJ)": 0.96, "r²SCAN": 1.35}, "r²SCAN+rVV10": {"it_is": "a converged saddle", "zero-point_energy_above_the_free_gas's_eV": 0.03, "gas's_wavenumbers_per_cm": [70, 140, 160, 170, 550], "gas's_bonds_Å": [1.974], "nearest_contacts_Å": "Cl···H 2.31, Cl···O 2.87, Cl···O 2.93, Cl···O 2.94, Cl···O 3.08, Cl···O 3.09", "gas's_Bader_charge": 0.02, "from_its_centre_to_the_untouched_film's_nearest_atom_Å": 0.73, "film's_largest_move_Å": "H 3.21", "film's_strain_energy_eV": 0.95, "film's_bonds_changed": "none", "gas's_atoms_from_its_centre_Å": "Cl 0.34 0.86 -0.34; Cl -0.34 -0.86 0.34", "film's_atoms_within_4_Å_of_that_centre": "O 2.08 -0.30 1.78; H -0.51 2.90 0.34; O 0.19 1.47 2.69; O 2.94 -0.75 -0.71; O -1.95 1.22 -2.14; O -0.45 -0.67 -3.13; O -2.59 -1.20 -1.52; Si -1.98 -0.30 -2.70; Si 3.30 -0.11 0.74; Si 1.53 0.61 3.00; O -2.12 0.33 2.72; O 2.01 0.38 -2.94; H -2.51 -2.17 -1.60; O 3.45 1.50 0.59; Si -1.29 1.59 3.30; O -0.95 3.75 0.46; Si 3.26 -0.37 -2.25"}}, "barrier_to_diffusion_eV": {"r²SCAN+rVV10": 1.33, "rev-vdW-DF2": 1.26, "PBE0-D3(BJ)": 1.27, "r²SCAN": 1.36}, "the_step_across_that_top_in_r²SCAN+rVV10": {"gas's_move_Å": 2.0, "film's_largest_move_Å": 0.5, "smallest_ring_found_that_the_gas_passes_through": "Si₁₂O₁₂", "top_above_the_minima_on_its_two_sides,_at_the_relaxations'_settings_eV": [0.15, 0.28]}}}, "notes_on_the_results": {"doubts": ["The search in cell 1 stopped at its limit, so a lower path is more likely to have been missed there.", "At cell 3's highest top, the film has settled 0.08 eV below its first form, even with the gas taken out, so that energy counts from the settled film.", "The search in cell 3 stopped at its limit, so a lower path is more likely to have been missed there."]}, "run_times": ["r²SCAN+rVV10 relaxation and vibrations of the free gas, in VASP (2 atoms): 328 s on 16 vCPUs (AMD EPYC).", "single points in r²SCAN+rVV10, then rev-vdW-DF2, then r²SCAN, then PBE0-D3(BJ), in VASP, 17 runs (2 to 119 atoms): 321 to 2,274 s each on 16 vCPUs (AMD EPYC, Intel Xeon).", "r²SCAN+rVV10 relaxation of the film alone, in VASP, 11 runs (117 atoms): 204 to 4,311 s each on 16 vCPUs (AMD EPYC, Intel Xeon).", "the search for sites and paths with the learned potential PET-MAD-S 1.6, 5 runs (119 atoms): 5,733 to 10,831 s each on 16 vCPUs (AMD EPYC).", "r²SCAN+rVV10 relaxation of the gas at a site, in VASP, 16 runs (119 atoms): 136 to 526 s each on 16 vCPUs (AMD EPYC, Intel Xeon).", "r²SCAN+rVV10 search for the saddle at a top, in VASP, 31 runs (119 atoms): 316 to 2,640 s each on 16 vCPUs (AMD EPYC, Intel Xeon).", "r²SCAN+rVV10 relaxations from both sides of the highest top, in VASP, 5 runs (119 atoms): 1,010 to 4,053 s each on 16 vCPUs (AMD EPYC, Intel Xeon).", "single points in r²SCAN+rVV10, in VASP, 10 runs (117 atoms): 223 to 490 s each on 16 vCPUs (AMD EPYC, Intel Xeon).", "r²SCAN+rVV10 vibrations of the gas in the held film, in VASP, 10 runs (119 atoms): 733 to 1,471 s each on 16 vCPUs (AMD EPYC, Intel Xeon)."]}